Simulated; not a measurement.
{"formula": "HgU2I6", "space_group": "P-31m", "property": "effective masses", "method": {"name": "r²SCAN+rVV10 without spin–orbit coupling or phonons, as the bare bands' conductivity masses, averaged over each edge's carriers at 300 K", "program": "The DFT code and BoltzTraP2 26.3.1"}, "notes": ["A carrier's mass is the harmonic mean over directions.", "The distance to the next band is the least at one k-point, among the states within 0.1 eV of the edge.", "A density-of-states mass is that of one band with both spins which would hold as many carriers.", "The moments are held in their order, which a real crystal may have lost at 300 K. Another order, even of nearly the same energy, can halve or double a heavy mass.", "In reality an actinide's 5f bands are much changed by spin–orbit coupling and by correlation, which are left out, so the figures for any edge that is made of them are only a rough guide.", "Coordinates of k are in the reciprocal axes of the conventional cell.", "The remaining notes are on the crystal's structure and ground state.", "A partly filled 5f shell has several states in r²SCAN, and a calculation can end in one that is up to 0.1 eV per atom above the lowest, with another gap and another ranking of the magnetic orders.", "The ground state's moments on uranium are the spins alone, without the orbital moments that spin–orbit coupling brings. The real moments on uranium, and their order, may be quite different, or they may vanish.", "r²SCAN puts the filled 5f levels of uranium too high and the empty ones too low, so the real gap may be much wider than r²SCAN's, as it was by 1.5 to 2 eV in our tests of three dioxides.", "With spin–orbit coupling a gap in r²SCAN+rVV10 is usually too narrow, so it needn't be nearer the real one than the gap without.", "r²SCAN+rVV10 can choose the wrong magnetic order, or give one to a crystal that really has none."], "caution": "Some of these results are doubtful; see the notes after them.", "values": {"electron_mass_mₑ": 4.6, "electron_masses_by_direction_mₑ": {"in the ab plane": 3.9, "along c": 7.6}, "electron_density_of_states_mass_mₑ": 5.4, "effective_density_of_conduction_states_at_300_K_per_cm3": 3.2e+20, "conduction_bottom_at": "near k = (0.33, 0.33, 0.1)", "distance_to_the_next_conduction_band_of_its_spin_eV": 0.0, "distance_to_the_conduction_bottom_of_the_other_spin_eV": 0.68, "hole_mass_mₑ": 18, "hole_masses_by_direction_mₑ": {"in the ab plane": 38, "along c": 8.7}, "hole_density_of_states_mass_mₑ": 9.1, "effective_density_of_valence_states_at_300_K_per_cm3": 6.9e+20, "valence_top_at": "Γ", "distance_to_the_next_valence_band_of_its_spin_eV": 0.0, "distance_to_the_valence_top_of_the_other_spin_eV": 0.66}, "structure": {"cell": {"a": 8.011, "c": 7.713}, "sites": [["Hg", "1a", 0, 0, 0], ["U", "2d", "1/3", "2/3", 0.5], ["I", "6k", 0.3804, 0, 0.2547]], "relaxed_in": "r²SCAN+rVV10", "starting_structure": "a calculated one from the Alexandria database"}, "ground_state": {"method": "r²SCAN+rVV10", "program": "dft", "energy_above_hull_meV_per_atom": 139, "magnetic_order": "ferromagnetic", "kind_of_order_is_decided_in_this_method": false}, "notes_on_the_results": {"notes": ["Two bands of one spin meet at the conduction bottom, to within 5 meV.", "HSE06 puts the valence top at A, so the holes' masses may differ from these.", "The gap of these bands, 1.15 eV, is well under HSE06's, 2.34, so their edges may be other states than the real ones, or have other shapes.", "The remaining notes are on the crystal's structure and ground state.", "The crystal's relaxation moved far from the starting structure.", "The crystal's strongest bonds, judged by their lengths, formed layers before its relaxation, and now form a three-dimensional network.", "The magnetic order is undecided, since the states that were compared may fill their orbitals differently."], "on_the_method": {"known_error": "We have no test on magnets or on bands as narrow as its electrons' and holes', whose masses depend strongly on the functional, and whose real carriers often hop as small polarons."}}, "run_times": {"this_property": ["r²SCAN+rVV10 single point with band energies, 5 runs (9 atoms, 5×5×5 k-mesh, spin-polarised): from 3.5 min (bands at 117 k-points) to 7.8 min (bands at 320 k-points) on 16 vCPUs (Intel Xeon), summing to 26 min.", "BoltzTraP2, band interpolation and Boltzmann transport (9 atoms, 10 bands, 105 irreducible k-points): 3 s on 4 vCPUs (AMD EPYC).", "Together these used 6.9 vCPU-hours."]}}